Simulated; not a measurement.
{"material": "amorphous SiO₂/largely crystalline HfO₂ with an oxide layer of 50% Nb and 50% W", "family": "dipole layers between amorphous silica and largely crystalline hafnia", "design": {"dopant": "W", "codopant": "Nb", "share": 50}, "added_cations_1e14_per_cm2": {"Nb": 3.63, "W": 3.63}, "method": "Learned potentials made this structure. NEP89 quenched the two films, and PET-MAD relaxed them, and then, with every mass set to 25 u, melted the middle of the stack at 5000 K, held it at 3200 K for 4.5 ps, cooled it to 1400 K in 9 ps and then to 100 K, and relaxed it. r²SCAN at 500 eV (PAW, Γ point, dipole correction) then relaxed it for up to 12 steps, towards 0.12 eV/Å. Atoms tagged 0 stayed where the potentials put them, and those tagged 2 moved as one body. The undoped stacks' and crystalline oxides' values were calculated beforehand in the DFT code, with the same PAW files. A threshold shift is the vacuum step of a blank, which is the same stack with a layer of HfO₂, less this stack's.", "check_against_measurements": "This method missed its check: for six elements, differences between mean shifts were 0.32 V off, where 0.25 was allowed and predicting no change gives 0.44. That supports a large change's direction, and not its size. The other quantities are unchecked. No measured shift was compared for Nb. No measured shift was compared for W.", "limits": "There is no silicon channel, gate metal or fixed charge, and the layer was put at the interface by hand. The potentials have no explicit long-range electrostatics. PET-MAD's energies favour large dipoles more than r²SCAN's do, so it probably exaggerates differences between layers. The slab's free faces can set its gap. The melt's height is fixed by an assumed volume for each oxide, which the added thickness mostly repeats.", "note": "This is one small glass. Its step scatters from glass to glass by 0.6 to 1.2 V, depending on the layer, so only the mean of many is a prediction. A state's shares are as the DFT code divides it among the atoms, and another division would give other shares.", "zero_of_the_shifts": "The blank only adds HfO₂ to HfO₂, which should shift nothing, yet its vacuum step lies 0.26 ± 0.05 V from that of the stack with no layer, for an unknown cause. So the zero of these shifts is unsure by about that much, and those from the blank were mostly more negative than the measured ones. This layer's mean shift is negative from the blank and positive from the stack with no layer, so the calculation doesn't show which way it moves a threshold.", "threshold_shift_of_all_cells_V": {"mean": -0.251, "standard_error": 0.067, "cells": 125, "mean_from_the_stack_with_no_layer": 0.015}, "r2SCAN": {"vacuum_step_hafnia_less_silica_eV": -1.26, "slab_gap_eV": 2.955, "highest_filled_state_shares": {"O": 0.93, "Si": 0.0, "Hf": 0.06, "W": 0.01, "Nb": 0.0}, "lowest_empty_state_shares": {"O": 0.35, "Si": 0.0, "Hf": 0.03, "W": 0.17, "Nb": 0.44}, "threshold_shift_V": -0.743, "largest_force_left_eV_per_angstrom": 0.113, "dopants": {"Nb": {"effective_coordination_number": 5.02, "oxygen_bond_angstrom": 1.942, "share_of_its_oxygens_on_Si": 0.15, "share_of_its_oxygens_on_Hf": 0.55}, "W": {"effective_coordination_number": 4.88, "oxygen_bond_angstrom": 1.862, "share_of_its_oxygens_on_Si": 0.17, "share_of_its_oxygens_on_Hf": 0.39}}, "Si_O_Si_bridges": 43, "oxygens_on_one_Si": 10, "O_O_bonds": 0}, "structure_from_the_learned_potentials": {"cell_angstrom": [10.5, 10.5, 31.0], "elements": "O O Si O Si Si Si O O O O Si O O O O O O O Si O Si O Si O Si Si O O Si O Si O O O O O Si O O Si O Si Si O O Si O O O O Si Si O O O Si O Si O O O O O O O O Si O Si Si O Hf O O Hf O Hf O O Hf O Hf O O O O O Hf Hf O O Hf O O O O Hf O O Hf O O O O O O O Hf Hf O O O O Hf O Hf O Hf Hf O O Hf Hf Hf O O Hf O O Hf O Hf O O O O Hf O Hf O O O O W O O W O O Nb O O O O O O Nb O O O Nb W O O O O Nb W O O O O O", "tags": "011100011011011010010101011011011011110001000101111110110001100010011101221111111222212112211211212112111122122121222221122211212222211122112121111111111111111111111111111111", "positions_angstrom": [[1.367, 3.552, 9.272], [0.672, 5.205, 11.181], [6.904, 4.818, 9.754], [7.572, 3.54, 10.445], [2.68, 0.043, 7.477], [1.785, 3.06, 7.776], [7.221, 2.867, 6.161], [2.855, 0.56, 13.366], [9.012, 9.733, 11.257], [1.906, 1.447, 7.709], [5.183, 1.552, 13.169], [5.003, 8.39, 12.085], [5.672, 4.278, 8.864], [7.962, 8.123, 17.758], [7.788, 5.462, 18.058], [3.459, 10.0, 8.823], [4.911, 4.18, 12.754], [0.466, 3.497, 6.851], [2.461, 7.602, 8.803], [0.266, 2.633, 12.709], [6.526, 1.433, 5.76], [1.363, 0.004, 13.473], [8.234, 2.994, 7.513], [7.478, 9.977, 10.821], [9.153, 5.465, 6.783], [4.684, 5.397, 11.715], [7.898, 2.477, 11.594], [6.089, 9.77, 6.994], [7.241, 1.035, 11.226], [4.369, 0.327, 13.852], [8.081, 5.749, 9.101], [10.465, 9.068, 11.09], [1.62, 2.947, 11.842], [5.876, 3.805, 6.374], [0.36, 1.242, 13.485], [10.285, 7.514, 11.421], [6.029, 5.646, 10.839], [1.824, 4.156, 10.749], [10.291, 7.312, 8.096], [7.688, 7.738, 7.571], [4.943, 3.433, 7.684], [8.44, 4.407, 15.44], [8.811, 6.591, 7.904], [9.366, 3.856, 6.631], [3.839, 0.305, 6.329], [3.856, 8.595, 10.947], [5.399, 0.698, 6.726], [3.305, 4.912, 10.901], [0.186, 5.729, 15.53], [5.157, 5.19, 17.544], [1.209, 9.822, 14.945], [0.244, 6.278, 12.311], [9.669, 4.904, 14.542], [5.242, 8.067, 8.784], [9.499, 2.482, 11.723], [0.057, 3.71, 13.889], [3.756, 8.474, 9.355], [8.5, 3.417, 5.241], [6.584, 8.789, 8.161], [6.461, 8.89, 11.512], [1.53, 6.524, 13.324], [1.533, 9.385, 7.18], [3.312, 3.668, 7.474], [7.314, 9.8, 9.21], [8.953, 3.714, 19.354], [0.505, 9.265, 9.573], [5.182, 1.82, 7.916], [8.424, 0.105, 20.75], [7.276, 3.012, 13.014], [5.738, 3.022, 13.499], [1.046, 8.33, 8.359], [1.024, 9.606, 12.185], [8.429, 9.653, 24.224], [4.931, 0.588, 25.752], [4.864, 1.629, 21.75], [3.851, 0.849, 17.182], [1.77, 9.533, 22.159], [2.918, 7.976, 18.222], [8.274, 9.443, 21.961], [3.189, 9.224, 19.96], [10.304, 3.098, 21.428], [10.176, 5.521, 23.943], [1.424, 4.402, 24.228], [3.179, 0.265, 23.94], [3.177, 5.512, 23.934], [3.336, 6.657, 19.899], [10.179, 0.27, 23.932], [1.836, 5.19, 18.154], [1.661, 5.384, 20.194], [6.678, 6.988, 25.325], [1.426, 0.587, 25.753], [0.986, 3.208, 19.604], [4.925, 0.094, 20.338], [1.424, 3.029, 25.703], [3.341, 4.124, 20.152], [4.851, 9.363, 22.143], [4.923, 3.03, 25.706], [4.918, 5.372, 20.482], [3.176, 2.986, 23.746], [8.584, 9.941, 19.276], [3.109, 2.684, 21.589], [8.426, 5.84, 25.759], [9.124, 7.143, 19.685], [4.929, 4.131, 22.137], [1.486, 6.866, 21.697], [0.52, 10.304, 18.611], [10.177, 8.244, 23.746], [6.677, 8.242, 23.742], [6.55, 7.988, 21.574], [10.178, 6.991, 25.331], [4.928, 5.839, 25.748], [4.89, 6.798, 21.907], [10.179, 2.994, 23.745], [6.531, 4.102, 20.18], [3.179, 6.985, 25.321], [3.178, 8.238, 23.737], [10.179, 1.737, 25.326], [6.679, 0.269, 23.935], [6.679, 1.735, 25.33], [1.294, 0.172, 20.599], [5.212, 0.633, 18.48], [8.429, 0.587, 25.752], [1.428, 9.652, 24.224], [3.178, 1.735, 25.331], [10.021, 7.388, 21.72], [1.334, 1.731, 21.917], [8.427, 8.282, 25.698], [3.193, 8.047, 21.644], [4.927, 8.28, 25.696], [8.43, 3.029, 25.7], [4.927, 4.397, 24.227], [6.679, 5.517, 23.936], [8.428, 4.404, 24.23], [10.449, 8.981, 20.583], [0.975, 7.595, 18.793], [8.128, 6.565, 21.854], [1.43, 8.281, 25.697], [4.929, 9.651, 24.224], [7.292, 2.53, 17.288], [6.547, 2.788, 21.702], [1.43, 5.84, 25.754], [9.78, 0.886, 16.258], [6.673, 2.99, 23.749], [10.148, 5.319, 20.849], [4.369, 4.321, 16.205], [4.777, 9.342, 13.365], [9.452, 5.872, 13.237], [0.636, 10.45, 16.641], [4.578, 0.488, 15.426], [3.718, 2.964, 17.386], [2.002, 6.063, 15.14], [2.397, 4.218, 15.872], [10.402, 3.344, 17.05], [6.517, 6.553, 19.837], [9.717, 1.102, 20.942], [2.708, 9.72, 17.315], [5.503, 3.36, 15.119], [8.481, 3.747, 17.311], [4.692, 6.836, 12.501], [6.629, 6.762, 15.867], [1.776, 1.486, 16.974], [8.198, 5.298, 20.115], [6.586, 7.007, 17.551], [8.4, 3.794, 22.004], [6.231, 9.119, 20.065], [7.109, 1.062, 20.809], [4.04, 5.689, 15.064], [1.558, 3.378, 17.791], [9.781, 8.598, 18.71], [2.365, 7.362, 16.288], [4.964, 7.821, 17.806], [1.531, 4.192, 22.044], [3.0, 1.217, 20.09], [10.217, 8.779, 16.903]]}, "structure_after_r2SCAN": {"cell_angstrom": [10.5, 10.5, 31.0], "elements": "O O Si O Si Si Si O O O O Si O O O O O O O Si O Si O Si O Si Si O O Si O Si O O O O O Si O O Si O Si Si O O Si O O O O Si Si O O O Si O Si O O O O O O O O Si O Si Si O Hf O O Hf O Hf O O Hf O Hf O O O O O Hf Hf O O Hf O O O O Hf O O Hf O O O O O O O Hf Hf O O O O Hf O Hf O Hf Hf O O Hf Hf Hf O O Hf O O Hf O Hf O O O O Hf O Hf O O O O W O O W O O Nb O O O O O O Nb O O O Nb W O O O O Nb W O O O O O", "tags": "011100011011011010010101011011011011110001000101111110110001100010011101221111111222212112211211212112111122122121222221122211212222211122112121111111111111111111111111111111", "positions_angstrom": [[1.367, 3.552, 9.272], [0.629, 5.124, 11.166], [6.921, 4.792, 9.752], [7.606, 3.498, 10.398], [2.68, 0.043, 7.477], [1.785, 3.06, 7.776], [7.221, 2.867, 6.161], [2.866, 0.437, 13.257], [8.99, 9.667, 11.259], [1.906, 1.447, 7.709], [5.2, 1.436, 13.147], [5.002, 8.321, 12.079], [5.672, 4.278, 8.864], [7.898, 7.848, 17.657], [7.678, 5.202, 17.964], [3.459, 10.0, 8.823], [4.886, 4.064, 12.695], [0.466, 3.497, 6.851], [2.461, 7.602, 8.803], [0.278, 2.545, 12.662], [6.526, 1.433, 5.76], [1.374, -0.096, 13.43], [8.234, 2.994, 7.513], [7.464, 9.935, 10.821], [9.153, 5.465, 6.783], [4.684, 5.327, 11.707], [7.909, 2.427, 11.55], [6.089, 9.77, 6.994], [7.236, 0.993, 11.204], [4.356, 0.229, 13.823], [8.081, 5.749, 9.101], [10.432, 8.996, 11.071], [1.637, 2.887, 11.816], [5.876, 3.805, 6.374], [0.396, 1.161, 13.448], [10.233, 7.43, 11.347], [6.051, 5.584, 10.862], [1.82, 4.119, 10.751], [10.291, 7.312, 8.096], [7.688, 7.738, 7.571], [4.943, 3.433, 7.684], [8.38, 4.232, 15.342], [8.811, 6.591, 7.904], [9.366, 3.856, 6.631], [3.839, 0.305, 6.329], [3.854, 8.568, 10.948], [5.399, 0.698, 6.726], [3.288, 4.885, 10.897], [0.113, 5.581, 15.505], [5.034, 5.002, 17.507], [1.239, 9.694, 14.889], [0.169, 6.203, 12.271], [9.608, 4.787, 14.48], [5.242, 8.067, 8.784], [9.511, 2.393, 11.677], [0.051, 3.635, 13.824], [3.756, 8.474, 9.355], [8.5, 3.417, 5.241], [6.584, 8.789, 8.161], [6.449, 8.84, 11.492], [1.445, 6.448, 13.29], [1.533, 9.385, 7.18], [3.312, 3.668, 7.474], [7.314, 9.8, 9.21], [8.88, 3.461, 19.219], [0.505, 9.265, 9.573], [5.182, 1.82, 7.916], [8.359, -0.197, 20.679], [7.268, 2.956, 12.959], [5.731, 2.919, 13.445], [1.046, 8.33, 8.359], [0.986, 9.478, 12.183], [8.356, 9.326, 24.146], [4.858, 0.261, 25.674], [4.791, 1.341, 21.652], [3.772, 0.65, 17.188], [1.692, 9.227, 22.082], [2.868, 7.741, 18.161], [8.206, 9.142, 21.886], [3.11, 8.957, 19.906], [10.237, 2.792, 21.35], [10.103, 5.194, 23.865], [1.351, 4.075, 24.15], [3.106, -0.062, 23.862], [3.104, 5.185, 23.856], [3.253, 6.389, 19.827], [10.106, -0.057, 23.854], [1.752, 4.96, 18.098], [1.587, 5.095, 20.132], [6.605, 6.661, 25.247], [1.353, 0.26, 25.675], [0.898, 2.946, 19.516], [4.857, -0.2, 20.268], [1.351, 2.702, 25.625], [3.266, 3.846, 20.077], [4.776, 9.058, 22.065], [4.85, 2.703, 25.628], [4.842, 5.097, 20.402], [3.103, 2.659, 23.668], [8.516, 9.653, 19.197], [3.037, 2.388, 21.497], [8.352, 5.514, 25.681], [9.061, 6.842, 19.574], [4.858, 3.833, 22.053], [1.409, 6.568, 21.629], [0.43, 10.058, 18.541], [10.104, 7.917, 23.668], [6.604, 7.915, 23.664], [6.483, 7.689, 21.495], [10.105, 6.664, 25.253], [4.855, 5.512, 25.67], [4.818, 6.498, 21.833], [10.106, 2.667, 23.667], [6.459, 3.828, 20.106], [3.105, 6.658, 25.243], [3.105, 7.911, 23.66], [10.106, 1.41, 25.248], [6.606, -0.058, 23.857], [6.606, 1.408, 25.252], [1.226, -0.131, 20.52], [5.17, 0.387, 18.434], [8.356, 0.26, 25.674], [1.354, 9.325, 24.146], [3.105, 1.408, 25.253], [9.951, 7.086, 21.639], [1.272, 1.428, 21.828], [8.354, 7.955, 25.62], [3.117, 7.75, 21.575], [4.854, 7.953, 25.618], [8.357, 2.702, 25.622], [4.854, 4.07, 24.15], [6.606, 5.19, 23.858], [8.355, 4.077, 24.152], [10.365, 8.684, 20.504], [0.902, 7.361, 18.698], [8.06, 6.256, 21.771], [1.357, 7.954, 25.619], [4.856, 9.324, 24.146], [7.208, 2.296, 17.141], [6.477, 2.502, 21.622], [1.357, 5.513, 25.676], [9.734, 0.655, 16.139], [6.6, 2.663, 23.671], [10.07, 5.025, 20.769], [4.289, 4.124, 16.141], [4.798, 9.241, 13.383], [9.38, 5.774, 13.187], [0.577, 10.224, 16.584], [4.465, 0.4, 15.403], [3.652, 2.76, 17.311], [1.928, 5.882, 15.069], [2.329, 4.016, 15.8], [10.317, 3.12, 16.939], [6.44, 6.283, 19.762], [9.65, 0.801, 20.878], [2.657, 9.494, 17.275], [5.481, 3.234, 15.06], [8.392, 3.513, 17.19], [4.678, 6.768, 12.482], [6.522, 6.508, 15.783], [1.692, 1.26, 16.962], [8.123, 5.017, 20.019], [6.499, 6.755, 17.465], [8.331, 3.484, 21.909], [6.18, 8.84, 20.004], [7.059, 0.774, 20.759], [3.955, 5.479, 14.983], [1.457, 3.156, 17.698], [9.71, 8.316, 18.617], [2.298, 7.156, 16.23], [4.897, 7.609, 17.744], [1.457, 3.883, 21.966], [2.914, 0.949, 19.972], [10.136, 8.568, 16.803]]}, "run_times": ["melt and quench of 2 cells with the learned potential PET-MAD, 64 runs (174 atoms): 2,181 to 5,642 s each on 4 vCPUs (AMD EPYC, Intel Xeon).", "r²SCAN relaxation, 128 runs (174 atoms): 111 to 949 s each on 16 vCPUs (AMD EPYC, Intel Xeon).", "HSE06 single point, 4 runs (174 atoms): 442 to 530 s each on 16 vCPUs (AMD EPYC)."]}